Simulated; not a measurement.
{"formula": "Na2MnGe2Se6", "space_group": "I4/mcm", "property": "the band gap in LAK, TASK, mTASK or HLE17, semilocal stand-ins for a hybrid", "method": {"name": "a meta-GGA made for gaps, starting from the crystal as relaxed in r²SCAN+rVV10", "program": "VASP 6.6.1", "settings": {"functional": "TASK"}, "run_in": "TASK", "in_general": "Each meta-GGA is self-consistent on the ground state's structure and magnetic order, without spin–orbit coupling. Against measured gaps, our mean signed errors for s–p semiconductors and for insulators over 4.5 eV were: TASK +0.1 and −0.5 eV, mTASK +0.4 and +0.5, LAK −0.2 and −2.4, HLE17 −0.3 and −1.7, and r²SCAN −0.6 and −2.5. All were low for oxides with empty d shells, and TASK averaged −0.7 in oxides and fluorides. VASP gives the levels, and our own scripts find the band edges. Any check in GPAW calls Libxc through a wrapper of our own for LAK and HLE17, and makes some of its PAW files afresh."}, "values": {"band_gap_in_TASK_in_eV": 2.09, "excess_of_the_least_direct_gap_over_the_band_gap_in_TASK_in_eV": 0.03}, "structure": {"cell": {"a": 7.745, "c": 18.98}, "sites": [["Na", "8f", 0, 0, 0.1116], ["Mn", "4b", 0, 0.5, 0.25], ["Ge", "8g", 0, 0.5, 0.0848], ["Se", "8h", 0.1639, 0.6639, 0], ["Se", "16l", 0.1712, 0.6712, 0.3411]], "relaxed_in": "r²SCAN+rVV10", "starting_structure": "a measured one from the Crystallography Open Database"}, "notes_on_the_results": {"notes": ["Band gap in TASK, by VASP, on the structure and in the magnetic order that r²SCAN+rVV10 gave: 2.09 eV, indirect. The least direct gap is 2.12 eV. That is in the zone of the magnetic cell, which is twice as large as the crystal's primitive cell and folds its bands.", "Band gap in r²SCAN+rVV10 itself, by our DFT code in the ground state: 1.57 eV, indirect.", "Moments within atomic spheres in TASK: Mn 4.44 μB (r²SCAN+rVV10 has 4.29)."]}, "run_times": {"this_calculation": ["VASP, TASK ground state and band-edge search, including its r²SCAN start (44 atoms, 18 k-points, spin-polarised): 65 min on 60 vCPUs (AMD EPYC)."]}}